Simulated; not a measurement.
{"formula": "Ba2Au5In3", "space_group": "P-4m2", "property": "relaxed structure and formation energy", "method": {"name": "r²SCAN", "program": "dft", "known_error": "On alloys and other crystals with few anions or none in our tests, it missed measured formation enthalpies by 0.05 eV per atom and volumes by 1.5% on average. Its competing phases and elements may have used any of our builds. Put on one zero, their energies agreed within 0.13 meV per atom in nine of ten, but about one magnetic run in fifty ended in another state."}, "notes": ["A learned potential took the relaxation's first steps, and DFT finished it. No distortion of lower symmetry was looked for, except any that an order of spins or orbitals brings, so the crystal may be unstable against one.", "The values with spin–orbit coupling rest on a further run, with no atom moved. All the others leave it out.", "The hull is built from a list of measured and predicted phases of these elements, in the same method. Most of those were relaxed by a learned potential and then loosely by DFT, which in a few left the potential's cell as it was.", "In our tests the cohesive energies of 22 transition metals missed by 0.4 eV per atom on average, and a compound carries its elements' errors in proportion.", "The states at the Fermi level are averaged over about 0.1 eV.", "A label such as Au1 counts that element's sites, in the structure's order.", "The formation energy is relative to bcc Ba, fcc Au and tetragonal In."], "structure": {"cell": {"a": 4.749, "c": 11.6}, "sites": [["Ba", "2g", 0, 0.5, 0.2209], ["Au", "1a", 0, 0, 0], ["Au", "1b", 0.5, 0.5, 0], ["Au", "1c", 0.5, 0.5, 0.5], ["Au", "2g", 0, 0.5, 0.8685], ["In", "1d", 0, 0, 0.5], ["In", "2g", 0, 0.5, 0.6369]], "relaxed_in": "r²SCAN", "before_relaxation": {"source": "a calculated one from the Alexandria database", "space_group": "P-4m2", "cell": {"a": 4.792, "c": 11.777}, "sites": [["Ba", "2g", 0, 0.5, 0.2191], ["Au", "1a", 0, 0, 0], ["Au", "1b", 0.5, 0.5, 0], ["Au", "1c", 0.5, 0.5, 0.5], ["Au", "2g", 0, 0.5, 0.8681], ["In", "1d", 0, 0, 0.5], ["In", "2g", 0, 0.5, 0.6379]]}}, "values": {"formation_energy_eV_per_atom": -0.566, "energy_above_hull_meV_per_atom": 87, "cohesive_energy_eV_per_atom": 3.4, "band_gap_eV": 0.0, "states_at_fermi_level_per_eV_per_atom": 0.34, "unenhanced_sommerfeld_coefficient_mJ_per_K2_per_mol_of_atoms": 0.8, "density_g_per_cm3": 10.18, "volume_Å3_per_atom": 26.17, "magnetic_order": "none", "formation_energy_with_spin_orbit_eV_per_atom": -0.562, "band_gap_with_spin_orbit_eV": 0.0, "states_at_fermi_level_with_spin_orbit_per_eV_per_atom": 0.34, "dimensions_of_bonding": 3, "is_polar": false, "nearest_neighbours_Å": {"Au–In": 2.69, "Au–Au": 2.82, "In–In": 2.86, "Ba–Au": 3.49}, "neighbours": {"Ba": "11 Au (8 at 3.49 to 3.51 and 3 at 4.02 to 4.09 Å) and 6 In (4 at 3.74 and 2 at 4.02 Å)", "Au1 and Au2": "8 Au (4 at 2.82 and 4 at 3.36 Å) and 4 Ba at 3.49 Å [distorted cuboctahedron]", "Au3": "8 In (4 at 2.86 and 4 at 3.36 Å) and 4 Ba at 4.02 Å [distorted cuboctahedron]", "Au4": "1 In at 2.69 Å, 4 Au at 2.82 Å and 4 Ba at 3.51 Å", "In1": "4 In at 2.86 Å, 4 Au at 3.36 Å and 4 Ba at 4.02 Å [distorted cuboctahedron]", "In2": "3 Au (1 at 2.69 and 2 at 2.86 Å), 2 In at 2.86 Å and 4 Ba at 3.74 Å"}, "lowest_mixture_of_other_formulas": [{"formula": "BaAu3In3", "space_group": "Pmmn", "share_of_atoms": 0.7, "formation_energy_eV_per_atom": -0.584, "structure_is_by_analogy": true}, {"formula": "BaAu2", "space_group": "P6/mmm", "share_of_atoms": 0.3, "formation_energy_eV_per_atom": -0.816, "structure_is_from": "the Materials Project"}], "energy_above_that_mixture_meV_per_atom": 87}, "notes_on_the_results": {"notes": ["Another structure of this formula, one from Alexandria in space group Ibam, lies 63 meV per atom below the crystal. That structure has a formation energy of −0.630 eV per atom and 25.8 Å³ per atom, and is listed with 20 atoms in its primitive cell. On its own mesh of k-points, that structure's gap is zero in r²SCAN.", "No lower state came from starting with parallel spins."]}, "run_times": {"relaxation_and_ground_state": ["The learned potential PET-MAD, first guess at the structure, which DFT may not use (10 atoms): 16 s on 4 vCPUs (Intel Xeon).", "r²SCAN single point, 5 runs (10 atoms): from 20 s (32 k-points, spin-polarised) to 41 s (384 k-points) on 4 vCPUs (Intel Xeon), summing to 2.5 min.", "r²SCAN relaxation (10 atoms, 144 k-points, 5 steps): 24 s on 16 vCPUs (Intel Xeon).", "r²SCAN single point with band energies (10 atoms, 196 k-points, bands at 104 k-points): 29 s on 16 vCPUs (Intel Xeon).", "r²SCAN single point with density of states (10 atoms, 72 k-points, 576-point k-mesh for the density of states): 46 s on 4 vCPUs (Intel Xeon).", "r²SCAN+SOC single point with density of states (10 atoms, 72 k-points, 576-point k-mesh for the density of states): 75 s on 16 vCPUs (Intel Xeon).", "Together these used 48 vCPU-minutes."]}}